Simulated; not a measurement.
{"formula": "YSc5N6", "space_group": "C2/m", "property": "Seebeck coefficient against doping and temperature", "of": {"carriers": "holes"}, "method": {"name": "Boltzmann equation at a constant relaxation time, on r²SCAN's bands with spin–orbit coupling", "program": "The DFT code and BoltzTraP2 26.3.1", "known_error": "In our tests on 18 doped crystals with gaps under 1 eV in r²SCAN, it missed 76 measured coefficients by 24 μV/K in the median, and nine in ten by under 100."}, "notes": ["BoltzTraP2 interpolated the bands from 518 k-points that symmetry leaves distinct, and misses further points near the edges by about 2 meV.", "The undoped values hang on the gap, and the coefficient above all on the assumption that electrons and holes have the same relaxation time. At 300 K they hold only for a perfect crystal, since a real one's defects can outnumber so few carriers.", "Each mass is that of one parabolic band with as many holes and the same conductivity or Seebeck coefficient. Those are of the holes alone, and count the undoped crystal's own among them.", "The values without an axis are for grains of all orientations side by side. In so low a symmetry the axes are the conductivity's principal ones, which are found anew at each doping and temperature.", "While one sign of carrier conducts, the coefficient depends on how the relaxation time changes with energy, and not on its length. The second set of values has scattering in proportion to the density of states, which in doped crystals missed measurements by more, nearly always falling short, and sometimes had the wrong sign.", "The highest power factor is sought among the dopings of 10¹⁷ to 10²¹ per cm³ that give the coefficient the carriers' own sign, and leave the Fermi level within 0.5 eV of the gap.", "Doping only moves the Fermi level in the static crystal's bands, which is crude at 10²¹ per cm³. Phonon drag and polarons are left out, and whether the crystal can be so doped or so heated isn't calculated."], "caution": "Some of these results are doubtful; see the notes after them.", "structure": {"cell": {"a": 5.6, "b": 9.701, "c": 5.595, "beta": 109.46}, "sites": [["Y", "2a", 0, 0, 0], ["Sc", "2d", 0, 0.5, 0.5], ["Sc", "4g", 0, 0.3337, 0], ["Sc", "4h", 0, 0.1689, 0.5], ["N", "4i", 0.2582, 0, 0.7446], ["N", "8j", 0.2434, 0.3284, 0.7453]], "relaxed_in": "r²SCAN", "starting_structure": "a calculated one from the Alexandria database"}, "values": {"net_doping_per_cm3": [1e+18, 1e+19, 1e+20, 1e+21], "seebeck_coefficient_microvolt_per_K": {"300 K": [491, 299, 131, 35], "600 K": [8, 356, 207, 70], "900 K": [-83, 71, 247, 103]}, "seebeck_coefficient_with_scattering_by_density_of_states_microvolt_per_K": {"300 K": [410, 224, 89, 15], "600 K": [-108, 273, 152, 32], "900 K": [-155, -42, 178, 52]}, "seebeck_coefficient_by_axis_microvolt_per_K": {"best conducting": {"300 K": [484, 293, 129, 36], "600 K": [-4, 356, 205, 70], "900 K": [-91, 74, 246, 103]}, "second": {"300 K": [495, 302, 132, 35], "600 K": [-1, 355, 208, 70], "900 K": [-85, 70, 247, 103]}, "third": {"300 K": [496, 303, 132, 35], "600 K": [29, 356, 208, 70], "900 K": [-74, 68, 247, 104]}}, "conductivity_over_relaxation_time_1e18_per_ohm_m_s": {"300 K": [0.056, 0.56, 5.7, 50], "600 K": [0.22, 0.59, 5.5, 49], "900 K": [1.4, 1.4, 5.4, 48]}, "conductivity_over_relaxation_time_by_axis_1e18_per_ohm_m_s": {"best conducting": {"300 K": [0.061, 0.61, 5.9, 51], "600 K": [0.22, 0.61, 5.7, 50], "900 K": [1.4, 1.4, 5.6, 49]}, "second": {"300 K": [0.054, 0.54, 5.6, 50], "600 K": [0.22, 0.58, 5.5, 49], "900 K": [1.4, 1.4, 5.4, 48]}, "third": {"300 K": [0.054, 0.54, 5.5, 49], "600 K": [0.22, 0.58, 5.4, 48], "900 K": [1.4, 1.4, 5.4, 47]}}, "undoped_seebeck_coefficient_microvolt_per_K": {"300 K": -257, "600 K": -138, "900 K": -100}, "undoped_seebeck_coefficient_with_scattering_by_density_of_states_microvolt_per_K": {"300 K": -352, "600 K": -216, "900 K": -165}, "undoped_seebeck_coefficient_by_axis_microvolt_per_K": {"best conducting": {"300 K": -293, "600 K": -150, "900 K": -107}, "second": {"300 K": -287, "600 K": -146, "900 K": -102}, "third": {"300 K": -187, "600 K": -119, "900 K": -91}}, "undoped_conductivity_over_relaxation_time_1e18_per_ohm_m_s": {"300 K": 0.0021, "600 K": 0.23, "900 K": 1.4}, "undoped_conductivity_over_relaxation_time_by_axis_1e18_per_ohm_m_s": {"best conducting": {"300 K": 0.0021, "600 K": 0.24, "900 K": 1.5}, "second": {"300 K": 0.0021, "600 K": 0.23, "900 K": 1.4}, "third": {"300 K": 0.002, "600 K": 0.23, "900 K": 1.4}}, "undoped_carriers_of_each_sign_per_cm3": {"300 K": 1.2e+16, "600 K": 1.4e+18, "900 K": 9.4e+18}, "fermi_level_below_the_valence_band_top_eV": {"300 K": [-0.07, -0.01, 0.08, 0.32], "600 K": [-0.18, -0.09, 0.05, 0.31], "900 K": [-0.2, -0.16, 0.0, 0.3]}, "conductivity_mass_in_electron_masses": {"300 K": [0.5, 0.5, 0.5, 0.56], "600 K": [0.51, 0.51, 0.51, 0.57], "900 K": [0.52, 0.52, 0.53, 0.59]}, "seebeck_mass_in_electron_masses": {"300 K": [0.99, 1.0, 1.1, 1.2], "600 K": [1.1, 1.1, 1.1, 1.2], "900 K": [1.1, 1.1, 1.1, 1.2]}, "highest_power_factor_over_relaxation_time_1e10_W_per_m_K2_s": {"300 K": 9.7, "600 K": 27, "900 K": 51}, "doping_at_that_power_factor_per_cm3": {"300 K": 1e+20, "600 K": 3e+20, "900 K": 7e+20}, "seebeck_coefficient_at_that_power_factor_microvolt_per_K": {"300 K": 124, "600 K": 129, "900 K": 119}, "gap_of_these_bands_eV": 0.37}, "ground_state": {"method": "r²SCAN", "program": "dft", "energy_above_hull_meV_per_atom": 39, "magnetic_order": "none"}, "notes_on_the_results": {"notes": ["The undoped crystal's own electrons and holes change the coefficient by 10 μV/K or more up to 10¹⁹ per cm³ at 600 K and up to 10²⁰ at 900 K, and the second set's often at heavier doping and lower temperature too. Those values, of which some even have their sign reversed, hang on the gap, and on giving electrons and holes the same relaxation time. r²SCAN usually makes a gap too narrow. HSE06 gives these bands a gap of 0.94 eV.", "The bands have a gap of 0.37 eV, against a gap of 0.38 eV without spin–orbit coupling.", "Within 0.3 eV of their top, the valence bands have maxima at Γ (one valley, shared by 2 bands) and at Γ (one valley, 0.04 eV lower).", "The remaining notes are on the crystal's structure and ground state.", "In r²SCAN, a gap as narrow as this crystal's is often half the real one, or less."]}, "run_times": {"this_property": ["r²SCAN+SOC single point with band energies, 3 runs (12 atoms, 135 k-points): from 18 s (bands at 88 k-points) to 39 s (bands at 260 k-points) on 16 vCPUs (AMD EPYC), summing to 94 s.", "BoltzTraP2, band interpolation and Boltzmann transport (12 atoms, 8 bands, 518 irreducible k-points): 9 s on 4 vCPUs (AMD EPYC).", "BoltzTraP2, band interpolation and search for valleys (12 atoms, 8 bands, 518 irreducible k-points): 6 s on 4 vCPUs (AMD EPYC).", "Together these used 26 vCPU-minutes."]}}